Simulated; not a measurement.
{"formula": "Mg2Rh3Te", "space_group": "P-3m1", "property": "surface energy and work function", "of": {"face": "(0 0 0 1)", "termination": "half a plane of Te, with Rh at 0.84 Å beneath it as cut"}, "method": {"name": "r²SCAN on a slab", "program": "dft", "known_error": "In our r²SCAN tests, work functions were 0.2 eV too low on average and up to 0.7 (37 faces of 16 crystals), and five elements' mean surface energies within 21% of measurement; compounds' are untested."}, "notes": ["The surface stress is rough: in our test on one face of a metal, it went from 0.8 to 1.9 N/m with the mesh and the thickness.", "The moments are sizes, for each element's outermost atoms, however deep those lie. Each is within a sphere whose radius is about 0.4 of its atom's shortest bond, so a change in that bond at the face changes the value by that alone.", "The cut leaves half of one plane on each side, and a face that ends in a whole plane can have very different values.", "The cut breaks 23.2 Rh–Te (2.70 to 2.71 Å), 17.4 Mg–Te (3.21 Å), 17.4 Rh–Rh (3.07 Å) and 11.6 Mg–Rh (2.74 Å) bonds per nm², for the two new faces together.", "The slab is bare and stoichiometric. A learned potential (PET-OMat) chose its cut and starting positions, from which r²SCAN relaxed it. A reconstruction may have been missed, and no other thickness was tried.", "The values leave out spin–orbit coupling.", "The remaining notes are on the crystal's structure and ground state.", "The magnetic orders were compared without spin–orbit coupling, which is strong on Rh, and can change which is lowest."], "caution": "Some of these results are doubtful; see the notes after them.", "structure": {"cell": {"a": 4.464, "c": 5.409}, "sites": [["Mg", "2d", "1/3", "2/3", 0.1478], ["Rh", "1a", 0, 0, 0], ["Rh", "2d", "1/3", "2/3", 0.6549], ["Te", "1b", 0, 0, 0.5]], "relaxed_in": "r²SCAN", "starting_structure": "a calculated one from the Open Quantum Materials Database", "slab": {"atoms": 24, "thickness_A": 10.8, "surface_cell": {"a": 4.46, "b": 7.73, "gamma": 90.0}}}, "values": {"surface_energy_J_per_m2": 1.12, "work_function_eV": 4.48, "tensile_surface_stress_averaged_over_directions_N_per_m": 1.4, "outer_atoms_move_out_from_slab_middle_A": {"Te": -0.07}, "moment_within_spheres_of_topmost_atoms_μB": {"Rh": 0.0}, "their_moment_within_spheres_in_the_crystal_μB": {"Rh": 0.33}}, "ground_state": {"method": "r²SCAN", "program": "dft", "energy_above_hull_meV_per_atom": 81, "magnetic_order": "ferromagnetic"}, "notes_on_the_results": {"notes": ["The slab loses the crystal's weak moments, of up to 0.33 μB, so its energy is counted from the crystal without them. A run can lose moments even where they would lower its energy, so a slab with moments may be lower.", "Another cut of this face gives 1.11 J/m², as the mean of its two sides.", "The remaining notes are on the crystal's structure and ground state.", "DFT often gives a metal weak moments that the real one lacks, so this one's may not be real."]}, "run_times": {"this_property": ["The learned potential PET-OMat, first guess at the structure, which DFT may not use (6 atoms): 8 s on 4 vCPUs (AMD EPYC).", "The learned potential PET-OMat, screening and relaxations of candidate slabs, 3 runs (at most 96 atoms): from 27 s (1 face) to 2.5 min (14 faces) on 16 vCPUs, summing to 3.4 min.", "r²SCAN relaxation in a fixed cell, 10 runs (spin-polarised, cell with vacuum): from 15 s (12 atoms, 81 k-points, 4 steps) to 3.6 min (36 atoms, 35 k-points, 6 steps) on 16 vCPUs (AMD EPYC), summing to 12 min.", "r²SCAN single point, 11 runs: from 10 s (6 atoms, 2,028 k-points, spin-polarised) to 2.1 min (12 atoms, 1,190 k-points, spin-polarised) on 16 vCPUs, summing to 9.3 min.", "r²SCAN single point, 3 runs (6 atoms): from 16 s (2,028 k-points) to 1.8 min (2,210 k-points) on 4 vCPUs, summing to 3.6 min.", "Together these used 6.9 vCPU-hours.", "These runs were for 5 cuts of its faces together."]}}